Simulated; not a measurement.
{"formula": "V2MoCr", "space_group": "R-3m", "property": "optical response and colour of a metal", "method": {"name": "r²SCAN", "program": "dft", "known_error": "In our tests on 21 metals, its reflectance near 633 nm missed the measured one by 4 percentage points in the median, but by 19 to 28 in copper, TiN and AuAl₂, and in an earlier test by 38 in VN."}, "notes": ["The spectrum is that of independent particles, without local fields or spin–orbit coupling. The free electrons' damping isn't calculated, but taken as 0.1 eV. The transitions between bands are smeared by 0.1 eV, and their lifetimes, which would smooth peaks and dips, are left out.", "A reflectance is a flat surface's at normal incidence, and the colour is that of its mirror reflection in daylight. They and ε are means over polarisations. The film is free-standing and has that mean ε, and the sunlight is AM1.5G. The sphere is far smaller than the wavelength, and a value for a range is a mean over photon energy. The dip is the lowest clear local minimum from 390 to 750 nm, and its place is only rough.", "These are the figures of the magnetic order that is given, and can change much with that order. The plasma energy and colour can be far off if the moments are false.", "The lowest plasmon is taken as the first energy at which ε₁ rises through zero with an ε₂ under 2, or under 5 if that zero is sharp. The strongest peak of energy loss can lie far higher. Over 8 eV ε₁ often grazes zero, so the plasmon can be many eV wide, and another zero could have counted. Its energy hasn't been tested against measurement.", "The remaining notes are on the crystal's structure and ground state.", "r²SCAN puts the magnetic metals Cr, Fe and Co too low in energy beside many of their compounds, so one that has been made can seem unstable, most of all where that element is among its competing phases.", "r²SCAN can give a metal moments that are too large, or that the real one lacks, and can choose the wrong order."], "values": {"unscreened_plasma_energy_of_free_electrons_eV": 5.19, "least_unscreened_plasma_energy_over_polarisations_eV": 4.81, "polarisation_of_plasmon_and_onset": "across c", "lowest_plasmon_eV": 10.82, "interband_onset_eV": null, "reflectance_percent": {"450 nm": 58, "550 nm": 59, "633 nm": 58, "650 nm": 58}, "permittivity_at_633_nm": {"ε1": 5.9, "ε2": 32}, "dip_in_reflectance": {"wavelength_nm": 710, "reflectance_percent": 57}, "interband_ε2": {"0.5 eV": 80, "0.75 eV": 52, "1 eV": 56, "1.25 eV": 43, "1.5 eV": 28, "2 eV": 31, "3 eV": 27, "5 eV": 12}, "colour_CIELAB": {"L*": 81, "a*": -1, "b*": 0, "C*": 1}, "sunlight_absorbed_by_an_opaque_piece_percent": 36, "daylight_through_a_10_nm_film_percent": 13, "width_of_hyperbolic_range_eV": 0.0, "absorption_of_a_small_sphere_in_water_um2_per_um3": {"400 to 700 nm": 8.6, "700 to 1350 nm": 3.9}, "mean_interband_ε2_from_800_to_2500_nm": 50}, "structure": {"cell": {"a": 4.18, "c": 10.752}, "sites": [["V", "6c", 0, 0, 0.2499], ["Mo", "3a", 0, 0, 0], ["Cr", "3b", 0, 0, 0.5]], "relaxed_in": "r²SCAN", "starting_structure": "a calculated one from the Alexandria database"}, "ground_state": {"method": "r²SCAN", "program": "dft", "energy_above_hull_meV_per_atom": 61, "magnetic_order": "antiferromagnetic"}, "notes_on_the_results": {"notes": ["The free electrons' plasma energy is 5.19 eV (5.4 across c and 4.8 along c). The plasmon is given for light polarised across c, where the crystal conducts best. That polarisation's ε₁ first rises through zero at 1.57 eV, but with an ε₂ of 28 that is too damped to count as a plasmon. The lowest zero that is sharp, or has little loss, is the plasmon at 10.82 eV.", "For light polarised across c, the ε₂ of the transitions between bands is already over 1 at 0.3 eV, the lowest energy that is looked at, so no onset is given. A clear window, in which it stays under 1 just above the plasmon, is looked for only where the plasmon lies under 5 eV.", "The absorption of a small sphere of it in water has no strong, clear peak between 0.5 and 5 eV, but rises to 30 μm² per μm³ by 5 eV. The sphere's plasmon needs ε₁ near −3.5 and a small ε₂.", "From 3.07 eV to 3.35 eV, ε₁ is negative for one polarisation and positive for another, and that is the widest of several such stretches. But to count as hyperbolic it has to be larger in size than ε₂ in both, and no such range is 0.05 eV wide. Within that stretch it comes nearest at 3.20 eV, where ε is 1.9 + 28i across c and −2.3 + 27i along c.", "The remaining notes are on the crystal's structure and ground state.", "The crystal's relaxation began in space group Fm-3m with 4 atoms in the primitive cell, and didn't keep that symmetry."]}, "run_times": {"this_property": ["r²SCAN single point with independent-particle optics (8 atoms, 864 k-points, 131 bands, k·p interpolation between the k-points, spin-polarised): 2.2 min on 4 vCPUs (AMD EPYC)."]}}